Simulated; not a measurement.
{"property": "binding energies and charge levels of a defect pair", "host": "crystalline InGaZnO₄, with Ga and Zn ordered in rows", "formula": "InGaZnO4", "space_group": "P2/m", "defect": "N on a site of O next to an interstitial H", "symbol": "N_O–H_i", "method": "The defects' values and the gaps are calculated by DFT, and not measured. The main ones are the hybrid HSE06's, with PBE0's and r²SCAN's beside them where those were obtained. The program is the DFT code, a plane-wave PAW code, at 420 eV, with one mean-value k-point in each supercell. In every functional the cell is held at r²SCAN's lattice, and the host's sites and the distances between them are r²SCAN's. At each charge r²SCAN relaxed many starts in the small cell (sites, bonds made or broken, spins and random moves), and the best of those in the main cell. HSE06 then relaxed the best few at the charges that might be stable, with further starts where a carrier might settle on one atom. PBE0, whose gap is wider, relaxed HSE06's lowest states again. Charged cells have Kumagai and Oba's correction (Phys. Rev. B 89, 195205), by our own code, with the static permittivity. Band edges are the perfect crystal's in the same functional, a hybrid's from a coarse mesh plus r²SCAN's change to a fine one, and they aren't shifted to the measured gap. As a check of the size, r²SCAN's lowest structures were relaxed again in the large cell. There is no spin–orbit coupling, dispersion term or vibrational energy. Each run's spin is collinear and fixed. Open shells with no net spin were tried only on dangling bonds in a covalent crystal, or where some moments had turned over by themselves. Holes on separate anions were mostly tried only with parallel spins, so their net spin is undecided.", "known_error": "Against 60 measured levels of pairs, most of them in Si and none a deep one in an oxide, this method's HSE06 missed by 0.09 eV on average and by at most 0.42, so close levels or spins may be in the wrong order, and 14 of the 60 came out metastable or at or beyond a band's edge. Against 18 measured binding energies HSE06 missed by 0.21 eV on average and by at most 0.74, nearly always binding too strongly. Other functionals' values weren't checked against measurements. Levels in wide-gap oxides and nitrides are probably less sure, since they move with the share of exact exchange. The large cell moved about 95% of r²SCAN's levels and bindings by 0.09 eV or less, though it tends to move a layered host's further. Searching 61 defects again, with three times the random moves, found a lower state in HSE06 for 5 of them, by 0.2 to 0.5 eV, and at 7 of 183 stable charges.", "definitions": "The two parts are nearest neighbours of their kinds of site, and an interstitial lies beside its partner or on an atom beside it. A binding energy is the separate parts' energy less the pair's, so it's positive where they attract. At a fixed charge the parts share it in the cheapest way that their counted states allow, which may leave a hole (h⁺) or an electron (e⁻) to the crystal. At a given Fermi level each has its own stable charge, and electrons come and go at that level. A neutral defect is the lowest of its neutral state and its charged ones with their carriers given to the crystal, at the band's edge or self-trapped. Each charge has the lowest sites, shape and spin that were found for it, so a level may join states on unlike sites. Levels are thermodynamic. Stable charges, structures and unlabelled values are HSE06's. A level at or just beyond an edge is of a localised state, and may lie inside the real gap, above all where HSE06's is too narrow. Another functional's values are for the same charges, from its own valence band, and may lie outside its own gap. They're left out where no such state was obtained in it, or its lowest isn't counted. A state isn't counted if a carrier has over 30% of its weight spread on the far half of the atoms, so shallow, hydrogen-like levels are missing, and such a donor or acceptor shows as charged across the gap. Nor is one in which the host breaks down at an extreme charge, by joining its anions with more holes than the parts bring or by further atoms leaving their sites, though most that have a milder charge's shape do count, as do most pairs with v_O at +2. Such states weren't searched in full. A state's energy is its cell's less the perfect cell's, with its electrons exchanged at the valence band's top and no reservoir for its atoms. Its nearest atoms are in Å from its middle. An atom's moment is the spin in its share of the cell, which can be a neighbour's dangling bond's. A small v is a vacancy.", "notes_with_values_in_HSE06_unless_they_name_another_method": ["Some of these results are doubtful; see the notes after them."], "band_gap_eV": {"HSE06": 2.98, "PBE0": 3.68, "r2SCAN": 1.78}, "binding_energies": {"at_fixed_charge": [{"reaction": "N_O(+4) + H_i(+1) → N_O–H_i(+5)", "binding_eV": {"HSE06": -1.47, "PBE0": -1.48, "r2SCAN": -1.53, "r2SCAN_in_the_large_cell": -1.33}}, {"reaction": "N_O(-1) + H_i(+1) → N_O–H_i(0)", "binding_eV": {"HSE06": 1.43, "PBE0": 1.43, "r2SCAN": 1.4, "r2SCAN_in_the_large_cell": 1.42}}], "by_fermi_level_in_HSE06": [{"fermi_level": "the valence band's top", "reaction": "N_O(+5) + H_i(+1) + e⁻ → N_O–H_i(+5)", "binding_eV": {"HSE06": -1.66}}, {"fermi_level": "mid-gap", "reaction": "N_O(0) + H_i(+1) + e⁻ → N_O–H_i(0)", "binding_eV": {"HSE06": 0.8}}, {"fermi_level": "the conduction band's bottom", "reaction": "N_O(-1) + H_i(+1) → N_O–H_i(0)", "binding_eV": {"HSE06": 1.43}}], "between_neutral_defects_in_HSE06": {"binding_eV": {"HSE06": 2.29}, "with_their_carriers_in_the_crystal": ["H_i(+1)"]}}, "stable_charges_in_HSE06": [5, 0], "charge_transition_levels": [{"transition": "(+5/0)", "above_valence_band_eV": {"HSE06": 0.68, "PBE0": 1.06, "r2SCAN": -0.34, "r2SCAN_in_the_large_cell": -0.35}, "below_conduction_band_in_HSE06_eV": 2.3}], "levels_of_metastable_charges_between": [{"transition": "(+5/+4)", "above_valence_band_eV": {"HSE06": 0.89, "r2SCAN": -0.13}, "below_conduction_band_in_HSE06_eV": 2.1}, {"transition": "(+4/+3)", "above_valence_band_eV": {"HSE06": 0.59, "r2SCAN": -0.51}, "below_conduction_band_in_HSE06_eV": 2.39}, {"transition": "(+3/+2)", "above_valence_band_eV": {"HSE06": 0.91}, "below_conduction_band_in_HSE06_eV": 2.08}, {"transition": "(+2/+1)", "above_valence_band_eV": {"HSE06": 0.4}, "below_conduction_band_in_HSE06_eV": 2.58}, {"transition": "(+1/0)", "above_valence_band_eV": {"HSE06": 0.62}, "below_conduction_band_in_HSE06_eV": 2.36}], "parts_alone": {"N_O": {"stable_charges_in_HSE06": [5, 4, 0, -1], "charge_transition_levels": [{"transition": "(+5/+4)", "above_valence_band_eV": {"HSE06": 0.19, "PBE0": 0.57, "r2SCAN": -0.74, "r2SCAN_in_the_large_cell": -0.77}, "below_conduction_band_in_HSE06_eV": 2.79}, {"transition": "(+4/0)", "above_valence_band_eV": {"HSE06": 1.05, "PBE0": 1.43, "r2SCAN": -0.01, "r2SCAN_in_the_large_cell": -0.07}, "below_conduction_band_in_HSE06_eV": 1.94}, {"transition": "(0/-1)", "above_valence_band_eV": {"HSE06": 2.12, "PBE0": 2.51, "r2SCAN": 1.29, "r2SCAN_in_the_large_cell": 1.28}, "below_conduction_band_in_HSE06_eV": 0.86}], "levels_of_metastable_charges_between": [{"transition": "(+4/+3)", "above_valence_band_eV": {"HSE06": 1.47, "PBE0": 1.85, "r2SCAN": 0.23, "r2SCAN_in_the_large_cell": 0.19}, "below_conduction_band_in_HSE06_eV": 1.51}, {"transition": "(+3/+2)", "above_valence_band_eV": {"HSE06": 1.02, "PBE0": 1.41, "r2SCAN": 0.13, "r2SCAN_in_the_large_cell": -0.02}, "below_conduction_band_in_HSE06_eV": 1.96}, {"transition": "(+2/+1)", "above_valence_band_eV": {"HSE06": 1.25}, "below_conduction_band_in_HSE06_eV": 1.73}, {"transition": "(+1/0)", "above_valence_band_eV": {"HSE06": 0.44}, "below_conduction_band_in_HSE06_eV": 2.54}]}, "H_i": {"stable_charges_in_HSE06": [1], "charge_transition_levels": []}}, "states": [{"method": "HSE06", "charge": 6, "stable_for_fermi_levels_eV": null, "net_spin_μB": 0, "structure": "One N lies between the sites, with 2 O at 1.22 to 1.26 Å and 1 In at 2.55 Å. One H lies between the sites, with 1 O at 0.97 Å. A 4-fold site of O is empty, 1.93 Å from the N and 2.35 Å from the H. Those two atoms are 2.54 Å apart. Of the host's other atoms, these have drawn together: In–O from 3.27 to 2.18 Å, In–Ga from 3.61 to 3.03 Å and O–Zn from 2.34 to 1.95 Å. Of the host's other atoms, these have drawn apart: Ga–O from 1.89 to 2.94 Å.", "energy_eV": {"HSE06": 164.585}, "of_which_Kumagai_Oba_correction_eV": 4.578}, {"method": "HSE06", "charge": 5, "stable_for_fermi_levels_eV": [0.0, 0.68], "net_spin_μB": 1, "structure": "One N lies between the sites, with 2 O at 1.30 to 1.37 Å and 1 In at 2.38 Å. One H lies between the sites, with 1 O at 0.96 Å. A 4-fold site of O is empty, 1.97 Å from the N and 2.78 Å from the H. Those two atoms are 1.76 Å apart. Of the host's other atoms, these have drawn together: O–In from 3.38 to 2.49 Å, In–O from 3.27 to 2.15 Å, In–Ga from 3.61 to 3.01 Å and In–Ga from 3.61 to 3.01 Å. Of the host's other atoms, these have drawn apart: O–In from 2.21 to 3.12 Å and Ga–O from 1.89 to 2.54 Å. Its largest moments, in μB, are 0.56 on N, 0.23 on O and 0.10 on O.", "energy_eV": {"HSE06": 164.41}, "of_which_Kumagai_Oba_correction_eV": 3.255, "nearest_atoms": ["N -0.66 0.44 0.24", "H -0.56 -1.29 -0.05", "O -0.46 -2.24 0.09", "O -1.87 0.91 0.10", "O -0.48 0.14 1.56", "In 3.06 -0.18 -0.99", "Zn 1.39 0.99 2.08", "In 1.26 3.00 -1.01", "Ga -0.43 -2.35 2.01", "In -0.35 0.00 -2.08", "O 2.68 1.71 -1.90", "O 2.87 0.00 1.48", "Ga -2.26 1.00 2.13", "O 1.31 2.78 1.48", "O -2.06 -1.08 -2.19", "In -2.16 -3.06 -1.32", "O 1.36 -1.07 -2.23", "In 1.29 -3.05 -1.28", "O -0.34 2.01 -2.30"], "next_state_found": {"method": "HSE06", "higher_by_eV": {"HSE06": 0.09}, "net_spin_μB": 1, "structure": "One N lies between the sites, with 2 O at 1.31 to 1.38 Å and 1 In at 2.26 Å. One H lies between the sites, with 1 O at 0.98 Å. A 4-fold site of O is empty, 1.94 Å from the N and 3.71 Å from the H. Those two atoms are 2.99 Å apart. Of the host's other atoms, these have drawn together: In–O from 3.27 to 2.32 Å, O–In from 3.38 to 2.42 Å and In–O from 3.27 to 2.37 Å. Its largest moments, in μB, are 0.61 on N and 0.23 on O."}}, {"method": "HSE06", "charge": 4, "stable_for_fermi_levels_eV": null, "net_spin_μB": 0, "structure": "One N lies between the sites, with 2 O at 1.43 to 1.48 Å, 1 H at 1.74 Å and 1 In at 2.25 Å. One H lies between the sites, with 1 O at 0.99 Å. A 4-fold site of O is empty, 1.82 Å from the N and 2.74 Å from the H. Those two atoms are 1.74 Å apart. Of the host's other atoms, these have drawn together: In–O from 3.27 to 2.20 Å. Of the host's other atoms, these have drawn apart: O–In from 2.21 to 3.00 Å.", "energy_eV": {"HSE06": 165.296}, "of_which_Kumagai_Oba_correction_eV": 2.087}, {"method": "HSE06", "charge": 3, "stable_for_fermi_levels_eV": null, "net_spin_μB": 1, "structure": "One N lies 0.50 Å from a 4-fold site of O, with 1 O at 1.34 Å and 2 Ga at 1.96 to 2.01 Å. One O lies between the sites, with 1 N at 1.34 Å, 1 Zn at 2.08 Å and 1 In at 2.30 Å. One H lies between the sites, with 1 O at 0.97 Å. A 4-fold site of O is empty, 2.65 Å from the N, 1.38 Å from the O and 4.70 Å from the H. Of the host's other atoms, these have drawn apart: O–In from 2.21 to 2.98 Å. Its largest moments, in μB, are 0.63 on N and 0.27 on O.", "energy_eV": {"HSE06": 165.89}, "of_which_Kumagai_Oba_correction_eV": 1.118}, {"method": "HSE06", "charge": 2, "stable_for_fermi_levels_eV": null, "net_spin_μB": 0, "structure": "One N lies 0.90 Å from a 4-fold site of O, with 1 H at 1.02 Å, 1 O at 1.47 Å and 2 Ga at 1.88 to 2.09 Å. One H lies between the sites, with 1 N at 1.02 Å, 2 O at 1.91 to 1.95 Å and 1 Zn at 2.01 Å. Those two atoms are 1.02 Å apart. Of the host's other atoms, these have drawn apart: O–In from 2.21 to 2.95 Å.", "energy_eV": {"HSE06": 166.795}, "of_which_Kumagai_Oba_correction_eV": 0.571}, {"method": "HSE06", "charge": 1, "stable_for_fermi_levels_eV": null, "net_spin_μB": 1, "structure": "One H lies between the sites, with 1 O at 0.97 Å. One N lies on a 4-fold site of O, with 2 Ga at 1.91 to 1.94 Å and 1 Zn at 2.00 Å. Those two atoms are 3.77 Å apart. Its largest moments, in μB, are 0.83 on N.", "energy_eV": {"HSE06": 167.194}, "of_which_Kumagai_Oba_correction_eV": 0.154}, {"method": "HSE06", "charge": 0, "stable_for_fermi_levels_eV": [0.68, 2.98], "net_spin_μB": 0, "structure": "One N lies on a 4-fold site of O, with 1 H at 1.01 Å, 2 Ga at 1.92 Å and 1 Zn at 2.01 Å. One H lies between the sites, with 1 N at 1.01 Å, 3 O at 2.07 to 2.24 Å, 1 Zn at 2.09 Å, 2 Ga at 2.22 Å and 1 In at 2.28 Å. Those two atoms are 1.01 Å apart.", "energy_eV": {"HSE06": 167.814}, "of_which_Kumagai_Oba_correction_eV": 0, "nearest_atoms": ["N -0.07 -0.04 0.50", "H 0.07 0.04 -0.50", "Ga -0.06 -1.96 0.46", "Ga -1.73 0.93 0.46", "Zn 1.67 0.97 0.46", "O 1.57 0.91 -1.62", "O -1.71 0.93 -1.54", "O -0.05 -1.94 -1.54", "In -0.05 -0.03 -2.77", "Zn 0.00 0.00 3.06", "O -0.08 -1.92 2.62", "O -1.71 0.89 2.63"], "next_state_found": {"method": "HSE06", "higher_by_eV": {"HSE06": 0.1}, "net_spin_μB": 0, "structure": "One N lies on a 4-fold site of O, with 1 H at 1.00 Å, 2 Ga at 1.91 Å and 1 Zn at 1.99 Å. One H lies between the sites, with 1 N at 1.00 Å and 1 Zn at 1.85 Å. Those two atoms are 1.00 Å apart."}}], "search": {"charges_tried": [-2, -1, 0, 1, 2, 3, 4, 5, 6, 7, 8], "r2SCAN_relaxations_in_the_small_cell": 906, "r2SCAN_relaxations_in_the_main_cell": 82, "HSE06_relaxations": 46}, "host_crystal": {"lattice": "relaxed in r²SCAN", "primitive_cell_Å": ["6.6339 0.0247 0.0277", "-1.6478 2.8541 0.0000", "1.6985 0.9806 8.6079"], "atoms_Å": ["Ga 1.6543 2.8578 0.0470", "In 1.6927 2.8800 5.5759", "Ga 0.0327 1.9216 2.4968", "O 1.6350 2.8467 2.2002", "O 0.0520 1.9327 0.3436", "O 6.6606 1.9428 4.4664", "O 5.0066 0.9878 6.7130", "Zn 1.6929 0.9774 8.5639", "In 5.0097 2.8923 5.5897", "Zn 3.3403 1.9285 2.5878", "O 5.0529 2.9173 2.3209", "O 3.2680 1.8868 0.2505", "O 3.3670 1.9440 4.5695", "O 1.6662 0.9620 6.5822"], "static_permittivity_in_r2SCAN_xx_yy_zz": [9.2, 9.1, 17.2], "supercells": {"small": {"atoms": 84, "nearest_image_Å": 9.9}, "main": {"atoms": 168, "nearest_image_Å": 13.2, "matrix": [[-2, -3, 1], [0, 3, -1], [-1, -3, -1]], "k_point": [0.147, 0.187, -0.292]}, "large": {"atoms": 336, "nearest_image_Å": 17.3}}}, "notes_on_the_results": {"notes_with_values_in_HSE06_unless_they_name_another_method": ["N_O–H_i(+5) has a charge correction of 3.3 eV, so its energy is less sure.", "N_O–H_i(+5) fits a point charge poorly, so its correction may be off by 0.3 eV, by a rough estimate.", "N_O(+5) moves, in r²SCAN, by +0.27 eV in the large cell, so its energy isn't converged with the size.", "N_O(+5) has a charge correction of 3.1 eV, so its energy is less sure.", "N_O(+5) fits a point charge poorly, so its correction may be off by 0.3 eV, by a rough estimate.", "N_O(+4) moves, in r²SCAN, by +0.24 eV in the large cell, so its energy isn't converged with the size.", "N_O(+4) fits a point charge poorly, so its correction may be off by 0.2 eV, by a rough estimate."]}, "run_times": ["search of many r²SCAN relaxations, four at a time, in the small cell, 14 runs (84 to 85 atoms): 837 to 4,410 s each on 16 vCPUs (AMD EPYC, Intel Xeon).", "r²SCAN relaxation, in the main cell, 83 runs: 65 to 538 s each on 8 vCPUs (AMD EPYC, Intel Xeon).", "HSE06 band edges, in the primitive cell (14 atoms): 20 s on 32 vCPUs (AMD EPYC).", "r²SCAN band edges, in the primitive cell, 2 runs (14 atoms): 8 to 75 s each on 32 vCPUs (AMD EPYC).", "HSE06 relaxation, in the main cell, 47 runs: 7 to 26 s each on one H100.", "r²SCAN relaxation, in the large cell: 64 s on 32 vCPUs (AMD EPYC).", "r²SCAN relaxation, in the large cell, 2 runs: 7 to 16 s each on one H100.", "PBE0 relaxation, in the main cell, 3 runs: 7 to 10 s each on one H100.", "PBE0 band edges, in the primitive cell (14 atoms): 19 s on 32 vCPUs (AMD EPYC)."]}